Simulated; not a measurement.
{"formula": "SrMn(CO3)2", "space_group": "R-3", "property": "surface energy and band edges", "of": {"face": "(0 0 0 1)", "termination": "half a plane of Mn, with CO3 at 1.29 Å beneath it as cut"}, "method": {"name": "r²SCAN+U (U = 1.7 eV on Mn) on a slab, with HSE06 for the band edges that are marked so", "program": "dft", "known_error": "Magnets with a gap are untested, and on ten faces of other crystals ionisation energies were on average 0.8 eV too low in r²SCAN and 0.4 eV off in HSE06, and up to 1.7 and 1.1 too low. No slab in those tests had a U."}, "notes": ["The slab was started in the crystal's magnetic order, and no other was tried at the face.", "The band edges are the crystal's own, and leave out the face's states in the gap.", "The moments are sizes, for each element's outermost atoms, however deep those lie. Each is within a sphere whose radius is about 0.4 of its atom's shortest bond, so a change in that bond at the face changes the value by that alone.", "The cut leaves half of one plane on each side, and a face that ends in a whole plane can have very different values.", "The cut breaks 13.9 Mn–O (2.18 Å) bonds per nm², for the two new faces together.", "With a U, the d or f electrons at a face may have several states, and no other was sought.", "The slab is bare and stoichiometric. A learned potential (PET-OMat) chose its cut and starting positions, from which r²SCAN+U relaxed it, with its middle held. A reconstruction may have been missed.", "The remaining notes are on the crystal's structure and ground state.", "In our tests on oxides of divalent Mn or Ni, the gap in r²SCAN with a U was mostly too narrow, by up to 1.8 eV.", "r²SCAN+U can choose the wrong magnetic order, or give one to a crystal that really has none."], "caution": "Some of these results are doubtful; see the notes after them.", "structure": {"cell": {"a": 4.991, "c": 16.884}, "sites": [["Sr", "3a", 0, 0, 0], ["Mn", "3b", 0, 0, 0.5], ["C", "6c", 0, 0, 0.2423], ["O", "18f", 0.0448, 0.2771, 0.2436]], "relaxed_in": "r²SCAN+U (U = 1.7 eV on Mn)", "starting_structure": "a calculated one from the Alexandria database", "slab": {"atoms": 60, "thickness_A": 16.9, "surface_cell": {"a": 4.99, "b": 8.64, "gamma": 90.0}}}, "values": {"surface_energy_J_per_m2": 0.75, "ionisation_energy_eV": 4.67, "electron_affinity_eV": 0.28, "ionisation_energy_hse06_eV": 5.34, "electron_affinity_hse06_eV": -0.11, "gap_at_face_eV": 2.76, "empty_surface_states_below_conduction_bottom_eV": 1.64, "tensile_surface_stress_averaged_over_directions_N_per_m": -0.3, "outer_atoms_move_out_from_slab_middle_A": {"Mn": -0.63}, "moment_within_spheres_of_topmost_atoms_μB": {"Mn": 3.99}, "their_moment_within_spheres_in_the_crystal_μB": {"Mn": 4.29}}, "ground_state": {"method": "r²SCAN+U", "program": "dft", "energy_above_hull_meV_per_atom": 19, "magnetic_order": "antiferromagnetic"}, "notes_on_the_results": {"notes": ["Relaxing moves O atoms by up to 1.2 Å, so the values are of a face that has rearranged, and may no longer end as it was cut.", "The surface energy isn't converged with thickness, or else the two slabs' spins or orbitals are in different states: a thinner slab gives 0.69 J/m².", "The surface stress isn't converged with thickness: a thinner slab gives -0.7 N/m.", "Another cut of this face, which the learned potential puts about as low or lower, wasn't calculated to the end or failed a check."]}, "run_times": {"this_property": ["The learned potential PET-OMat, first guess at the structure, which DFT may not use (20 atoms): 14 s on 4 vCPUs (AMD EPYC).", "The learned potential PET-OMat, screening and relaxations of candidate slabs, 4 runs: from 2.4 min (at most 96 atoms, 1 face) to 11 min (at most 200 atoms, 5 faces) on 16 vCPUs (Intel Xeon), summing to 25 min.", "r²SCAN+U relaxation in a fixed cell, 8 runs (spin-polarised, cell with vacuum): from 46 s (40 atoms, 8 k-points, 6 steps) to 4.0 min (120 atoms, 4 k-points, 22 steps) on 16 vCPUs (AMD EPYC), summing to 15 min.", "r²SCAN+U single point, 14 runs (spin-polarised): from 8 s (20 atoms, 72 k-points) to 93 s (100 atoms, 12 k-points, cell with vacuum) on 16 vCPUs (AMD EPYC), summing to 9.4 min.", "r²SCAN+U single point with band energies, 5 runs (spin-polarised): from 8 s (20 atoms, 40 k-points, bands at 1 k-point) to 3.6 min (100 atoms, 12 k-points, bands at 17 k-points, cell with vacuum) on 16 vCPUs (AMD EPYC), summing to 12 min.", "r²SCAN+U single point with band energies (20 atoms, 24 k-points, bands at 1 k-point, spin-polarised): 11 s on 4 vCPUs (AMD EPYC).", "HSE06 single point with band energies (20 atoms, 24 k-points, bands at 3 k-points, spin-polarised): 32 s on 16 vCPUs (AMD EPYC).", "HSE06 single point, 3 runs (spin-polarised, cell with vacuum): from 1.7 min (40 atoms, 6 k-points) to 3.6 min (80 atoms, 4 k-points) on 16 vCPUs (AMD EPYC), summing to 7.6 min.", "Together these used 18 vCPU-hours.", "These runs were for 4 cuts of its faces together."]}}